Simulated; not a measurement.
{"formula": "K5U2O4F9", "space_group": "C2/c", "property": "orbital make-up of the electronic states", "method": {"name": "r²SCAN, with Löwdin's projections of the states", "program": "our DFT code", "known_error": "In our tests on 61 crystals, our DFT code and VASP agreed within 0.05 eV on a centre and 1 point on a share nine times in ten, but another choice of orbitals often changes a share by 10 to 60% of itself, and typically moves a centre by 0.1 eV, or by 0.3 for an early metal's d and 0.7 for a metal's p."}, "notes": ["Our DFT code projects the states on free atoms' orbitals, made orthogonal by Löwdin's method, and our own script averages over energy, so counts and shares are approximate.", "A shell's centre is the mean energy of the middle 80% of its filled states, over all its element's atoms, and its marks are the means around their 10% and 90% points. Its count includes its share of the bonds, so a formally empty shell has one too.", "What a shell has below the lowest energy that is counted, as in the 2s bands of N, O and F, is left out, so its count can be short.", "Energies are from the valence-band top, and states are counted down to −12 eV, or −17 for K 3p. A shell may have gaps between its marks, so its centre is a mean and needn't be a level. Weight in a distant band can pull a mark far out, and the centre too.", "In reality the 5f states of U are much changed by spin–orbit coupling and by correlation, which are left out, so their figures are only a rough guide.", "The shares of the highest filled and the lowest empty state are means over any states that are degenerate with them. Those within 0.3 eV can differ, since a flatter band nearby can outweigh that state.", "The rest of the states lies in shells that aren't named, such as most elements' outer s, or in no orbital, as between the atoms. Most metals' empty p shells aren't projected on, so their neighbours' counts and shares take in part of that weight.", "The d shell of U is wide enough to take in part of the neighbours' states, so its weight in the filled states can be too high.", "The remaining notes are on the crystal's structure and ground state.", "Where empty 5f levels set the gap, that in r²SCAN can be far narrower than a hybrid functional's, and we haven't tested it against measurement.", "With spin–orbit coupling a gap in r²SCAN is usually too narrow, so it needn't be nearer the real one than the gap without."], "caution": "The crystal's structure or ground state is in some doubt; see the notes after the results.", "values": {"filled_shells": {"K 3p": {"electrons_per_atom": 6.0, "centre_eV": -10.32, "lower_mark_eV": -10.4, "upper_mark_eV": -10.2}, "U 6d": {"electrons_per_atom": 1.6, "centre_eV": -2.89, "lower_mark_eV": -3.5, "upper_mark_eV": -1.8}, "U 5f": {"electrons_per_atom": 2.5, "centre_eV": -1.43, "lower_mark_eV": -2.6, "upper_mark_eV": 0.0}, "O 2p": {"electrons_per_atom": 4.5, "centre_eV": -1.7, "lower_mark_eV": -3.4, "upper_mark_eV": -0.5}, "F 2p": {"electrons_per_atom": 5.6, "centre_eV": -1.96, "lower_mark_eV": -3.2, "upper_mark_eV": -0.9}}, "shares_within_0.3_eV_of_the_valence_band_top_percent": {"U 5f": 38, "O 2p": 34, "F 2p": 18, "the rest": 11}, "shares_within_0.3_eV_of_the_conduction_band_bottom_percent": {"U 5f": 96, "F 2p": 3, "the rest": 1}, "shares_of_the_highest_filled_state_percent": {"U 5f": 38, "O 2p": 34, "F 2p": 18, "the rest": 10}, "shares_of_the_lowest_empty_state_percent": {"U 5f": 96, "F 2p": 3, "the rest": 1}}, "structure": {"cell": {"a": 19.697, "b": 6.09, "c": 11.56, "beta": 101.57}, "sites": [["K", "4c", 0.25, 0.25, 0], ["K", "8f", 0.0223, 0.2459, 0.9173], ["K", "8f", 0.1809, 0.2566, 0.633], ["U", "8f", 0.1126, 0.2405, 0.284], ["O", "8f", 0.0801, 0.4964, 0.7216], ["O", "8f", 0.1437, 0.0231, 0.8476], ["F", "4e", 0, 0.0825, 0.25], ["F", "8f", 0.0659, 0.3272, 0.4404], ["F", "8f", 0.089, 0.0667, 0.1087], ["F", "8f", 0.198, 0.3904, 0.4195], ["F", "8f", 0.2043, 0.2949, 0.1971]], "relaxed_in": "r²SCAN", "starting_structure": "a calculated one from the Materials Project"}, "ground_state": {"method": "r²SCAN", "program": "our DFT code", "energy_above_hull_meV_per_atom": 0, "magnetic_order": "none"}, "notes_on_the_results": {"notes": ["The highest energy at which K 3p holds most of the states is −10.08 eV, and the next band begins 6.30 eV above that.", "The remaining notes are on the crystal's structure and ground state.", "Learned potentials relaxed some other structures of this formula and put them higher, and DFT didn't calculate them, so one may still be lower.", "The ground state's band edges weren't searched for again with spin–orbit coupling, so its gap with that may be too wide."]}, "run_times": {"this_property": ["Our DFT code, r²SCAN single point with density of states (40 atoms, 75 k-points, 500-point k-mesh for the density of states): 4.0 min on 16 vCPUs (AMD EPYC)."]}}